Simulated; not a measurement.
{"formula": "Ti2Cu2Au", "space_group": "P4/mbm", "property": "Mössbauer parameters", "of": {"nucleus": "197Au"}, "method": {"name": "r²SCAN", "program": "dft", "known_error": "Those of linear gold(I) were 11 to 38% too small, and those of square-planar gold(III) up to 1.9 mm/s off, most of all where the measured one is near zero."}, "notes": ["Spin–orbit coupling is left out, which can move the gradients at and beside Au. In our tests it moved some heavy elements' by next to nothing, and Bi's in Bi₂Se₃ by over half.", "The line was fitted to shifts from −1.47 to +2.45 mm/s, so one outside that range may be further off."], "values": {"sites": {"Au": {"isomer_shift_mm_per_s": null, "quadrupole_splitting_mm_per_s": 3.15, "Vzz_1e21_V_per_m2": 29.7, "asymmetry": 0, "Vzz_axis": "along c"}}}, "structure": {"cell": {"a": 6.695, "c": 3.288}, "sites": [["Ti", "4g", 0.1692, 0.6692, 0], ["Cu", "4h", 0.3728, 0.8728, 0.5], ["Au", "2b", 0, 0, 0.5]], "relaxed_in": "r²SCAN", "starting_structure": "a calculated one from the Alexandria database"}, "ground_state": {"method": "r²SCAN", "program": "dft", "energy_above_hull_meV_per_atom": 81, "magnetic_order": "none"}, "notes_on_the_results": {"notes": ["The parameters are for atoms at rest. Velocities are for the γ ray of 77.3 keV. The splitting has the sign of eQVzz, for the ground level's tabulated quadrupole moment Q of +547 mb (Stone, IAEA, INDC(NDS)-0833, 2021).", "At Au the isomer shift comes out as +3.59 mm/s.", "By Löwdin's projections in the DFT code, Au's d orbitals hold 9.59 electrons, and dxy + dx²−y² − (dxz + dyz)/2 − dz² is −0.05, with z along the axis of Vzz. These counts move charge from anions to cations, so they compare only between sites with like neighbours, and to about 0.03 electron. A positive imbalance makes Vzz more positive, but uneven p orbitals, which aren't counted, often outweigh it.", "The isomer shift is against a source in Pt, from the density at the nucleus by a straight line that is fitted to the measured shifts of 12 sites. It misses those by nearly a fifth of their range, so the shift isn't given as a value."]}, "run_times": {"this_property": ["r²SCAN single point with electric field gradients (10 atoms, 2,592 k-points): 63 s on 4 vCPUs (Intel Xeon).", "r²SCAN single point with electric field gradients on a coarser k-mesh as a check (10 atoms, 1,274 k-points): 26 s on 4 vCPUs (Intel Xeon).", "r²SCAN single point (10 atoms, 576 k-points): 65 s on 4 vCPUs (Intel Xeon).", "Together these used 10 vCPU-minutes."]}}